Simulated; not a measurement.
{"step": "Cu(dmap)2* + H* → Cu(dmap)* + Hdmap*", "abbreviations": {"Hdmap": "1-dimethylamino-2-propanol, C5H13NO", "dmap": "1-dimethylamino-2-propoxide, C5H12NO"}, "face": "η₂-CuAl(001)", "about": "Part of a network of reactions for the thermal atomic layer deposition of CuAl on itself. The slab was cut from the crystal at rev-vdW-DF2's lattice (a = 12.064, b = 4.085, c = 6.914 Å), and is 11.3 Å thick, with its lowest 70% of atoms held and Al and Cu outermost. That cell is monoclinic, with β = 124.9°. In rev-vdW-DF2 it had the lowest surface energy of 43 endings of 6 low-index faces that aren't polar, each in its smallest cell, at chemical potentials midway between those of the film's equilibria with its two neighbouring solids. In rev-vdW-DF2's tests of this slab with Cl, CO and an adatom, a finer k-mesh than the energies' moved an energy of adsorption by up to 0.02 eV (1.6%), a wider cell (where the site was the same) by 0.01 eV (1.1%), and more held layers by 0.05 eV (3.6%), where the percentages are of those energies' mean size. The film is taken to be this form of the crystal, though it may grow in another, or be amorphous.", "method": "Plane-wave PAW DFT in our DFT code. rev-vdW-DF2 made the structures and vibrations, from starts that learned potentials proposed, and r²SCAN+rVV10, optB88-vdW and RPBE are single points on those structures. optB88-vdW is close kin to rev-vdW-DF2, so their agreement shows little, and RPBE has no dispersion, so it binds large fragments too weakly. A star marks what is adsorbed. Each fragment is alone in its cell on a clean face, where a film that grows is crowded and rough. Energies are electronic, with no zero-point energy unless they say so. The slab is Al72Cu66, with its lowest 96 atoms held, in a cell of 1.48 nm² by 30 Å, with a dipole correction. Its k-mesh is 2×2 shifted for structures and 3×3 shifted for energies, which are extrapolated from a Gaussian smearing of 0.2 eV. Each energy had a search for lower electronic states. rev-vdW-DF2's also tested for a magnet, and the other methods have spin only where it found one. Wavenumbers are with the slab held still, so by the reduced mass the stretch of a bond to one of its atoms is too low, by up to about half where that atom is much the lighter. Reactants and products are each at their lowest found, and apart, from runs that aren't among those timed here. For a metal complex that any cycle doses, a whole silane, H2, O2, O3 and N2O, that is only among the forms in which it lands from the gas. Atoms count as bonded within 1.22 times the sum of their covalent radii plus 0.1 Å, and hollows of different stacking aren't told apart.", "search": "The learned potential PET-MAD began 32 scans, and refined the lowest, which it also tried at 24 other places. Another learned potential climbed from 32 copies of the lowest tops. DFT tried 4 of the lowest paths, and a lower one may exist. Moves between sites and conformers are taken to be faster than the step. One calculator jumped between all these structures, which is the likely cause of any warning on its trajectory's energy.", "known_errors": ["Against 15 barriers of small molecules on Ru, Rh, Ir and NiAl, derived from measurements (three are those of functionals that match molecular beams, one of them RPBE), the mean absolute error was 0.41 eV (46% of the mean size) in rev-vdW-DF2, 0.50 (55%) in r²SCAN+rVV10, 0.35 (39%) in optB88-vdW and 0.16 (18%) in RPBE. On average rev-vdW-DF2 put the 7 from the gas 0.56 eV (77%) too low, the 5 splittings on the surface 0.29 eV (31%) too low and the 3 recombinations 0.28 eV (22%) too high. In rev-vdW-DF2, 29 differences between them of over 0.2 eV (0.87 on average) were 58% off, and 86% had the right sign. So rev-vdW-DF2 missed our pass mark (0.2 eV and 25%, with differences under 50% off and 85% right in sign). RPBE met it. Trends between faces are barely tested. No measured case had a halogen, a precursor or a large ligand, or was on Mo or a silicide.", "In all 26 whole reactions that were checked against tabulated enthalpies (of metal halides, carbonyls and RuO₄), all four methods put the way from the gaseous precursor to the film too far uphill, by a mean 1.6 to 1.9 eV a molecule (47% to 57% of the mean size). Their spread doesn't show this error, and how it's shared among the steps is unknown.", "A random 162 steps were searched again on PET-MAD alone, about three times as hard and from another seed. In rev-vdW-DF2 its top was over 0.1 eV lower (about 14% of a typical barrier) in 24, and that much higher in 11. Only 10 of the lower ones were converged saddles that lead to the products, and those were at most 0.5 eV lower.", "As a test of the program alone, VASP made r²SCAN+rVV10 single points on the same structures for 1099 steps of smaller fragments without spin. Its barriers differed from our DFT code's by a mean 0.004 eV (0.6% of their mean size), and by at most 0.03."], "outcome": "The top is a saddle that was converged on DFT's forces, with a negative curvature along its mode. DFT relaxations from its two sides gave the structures before and after it. Those could stop at 0.05 eV/Å, so either may be a shelf and no true minimum.", "top_above_the_reactants_eV": {"rev-vdW-DF2": 1.91, "r²SCAN+rVV10": 2.01, "optB88-vdW": 2.07, "RPBE": 1.5, "range": "0.57 eV, 30% of their mean size (0.16 eV without RPBE)"}, "reaction_energy_eV": {"rev-vdW-DF2": 0.37, "r²SCAN+rVV10": 0.43, "optB88-vdW": 0.58, "RPBE": -0.07, "range": "0.65 eV, 179% of their mean size (0.21 eV without RPBE)", "signs": "differ, but only by RPBE's"}, "rates": {"about": "By transition-state theory, at kT/h over the highest in free energy of the top and the two sides, with no tunnelling, diffusion or count of equivalent paths. Where two fragments meet, a constant is per site, and is to be multiplied by both coverages. The adsorbate's atoms vibrate harmonically on a rigid slab, with imaginary modes and those under 50 cm⁻¹ raised to that, which understates the entropy of what is loosely bound.", "°C": [200, 300, 400], "forward": {"rev-vdW-DF2_zero_point_change_to_the_top_eV": -0.12, "rev-vdW-DF2_prefactor_over_the_top_at_300_°C_per_s": "2.8e+14", "log10_rate_constant_per_s": {"rev-vdW-DF2": [-4.7, -1.3, 1.1], "r²SCAN+rVV10": [-5.8, -2.1, 0.4], "optB88-vdW": [-6.5, -2.7, -0.1], "RPBE": [-0.4, 2.3, 4.2], "range": [6.1, 5.0, 4.3], "range_without_RPBE": [1.8, 1.4, 1.2]}}, "backward": {"rev-vdW-DF2_zero_point_change_to_the_top_eV": -0.24, "rev-vdW-DF2_prefactor_over_the_top_at_300_°C_per_s": "6.6e+13", "log10_rate_constant_per_s": {"rev-vdW-DF2": [-0.1, 2.4, 4.2], "r²SCAN+rVV10": [-0.5, 2.1, 3.9], "optB88-vdW": [0.4, 2.8, 4.6], "RPBE": [-0.5, 2.1, 3.9], "range": [0.9, 0.7, 0.7], "range_without_RPBE": [0.9, 0.7, 0.7]}}}, "in_rev-vdW-DF2": {"apart": {"Cu(dmap)2*": "Cu to 3 Al and 2 Cu; O to 1 Al (×2); N to 1 Al", "H*": "H to 1 Al", "Cu(dmap)*": "Cu to 3 Al and 2 Cu; O to 1 Al", "Hdmap*": "O to 1 Al; N to 1 Al"}, "along_the_path": {"before": {"eV_against_the_top_on_the_structures_mesh": -1.22, "parting_Cu1–O8_Å": 2.2, "forming_O8–H40_Å": 2.79, "bonded": "Cu to 2 Al and 1 Cu; O to 1 Al (×2); H to 1 Cu"}, "top": {"eV_against_the_top_on_the_structures_mesh": 0.0, "parting_Cu1–O8_Å": 2.47, "forming_O8–H40_Å": 1.29, "bonded": "Cu to 3 Al and 2 Cu; O to 1 Al (×2)"}, "after": {"eV_against_the_top_on_the_structures_mesh": -0.5, "parting_Cu1–O8_Å": 2.7, "forming_O8–H40_Å": 0.99, "bonded": "Cu to 3 Al and 2 Cu; O to 1 Al (×2)"}}, "at_the_top": {"bonds_to_the_slab_Å": {"Cu1–Al(s)": [2.38, 2.88, 2.97], "Cu1–Cu(s)": [2.49, 2.62], "O8–Al(s)": [1.88], "O27–Al(s)": [1.81]}, "own_bonds_Å": {"C2–C6": 1.52, "C6–O8": 1.46, "C6–C9": 1.54, "C9–N12": 1.46, "N12–C13": 1.46, "N12–C17": 1.46, "C21–C25": 1.52, "Cu1–O27": 2.09, "C25–O27": 1.43, "C25–C28": 1.53, "Cu1–N31": 2.13, "C28–N31": 1.48, "N31–C32": 1.47, "N31–C36": 1.48}, "bader_charge_e": -1.21, "bader_charges_e": {"Cu1": 0.1, "C2": 0.01, "C6": 0.45, "O8": -1.21, "C9": 0.32, "N12": -0.95, "C13": 0.34, "C17": 0.33, "C21": 0.01, "C25": 0.52, "O27": -1.31, "C28": 0.3, "N31": -0.95, "C32": 0.31, "C36": 0.29}, "work_function_eV": {"clean": 4.1, "with_it": 3.04}, "d_band_centre_of_the_bonded_atoms_when_clean_eV": -3.58, "largest_move_of_a_slab_atom_Å": 0.37, "wavenumbers_cm-1": "1331i 31 44 48 55 67 71 74 83 91 100 109 139 153 162 178 180 199 207 221 223 251 267 269 279 281 311 324 334 344 361 384 420 438 452 458 471 496 510 535 577 825 837 841 864 885 903 905 935 998 1010 1018 1020 1035 1056 1072 1079 1085 1086 1103 1114 1144 1155 1163 1178 1189 1232 1243 1253 1259 1293 1294 1318 1322 1346 1350 1358 1364 1389 1390 1410 1410 1423 1426 1427 1427 1430 1431 1433 1439 1440 1445 1447 1449 1451 1456 2769 2792 2818 2834 2870 2877 2884 2907 2922 2931 2931 2962 2973 2979 2980 2988 2993 2999 3006 3008 3015 3018 3024 3027", "structure_Å": "Cu1 0.00 0.00 1.44; C2 2.89 -3.15 3.44; H3 3.06 -3.73 4.35; H4 3.46 -2.21 3.52; H5 3.30 -3.72 2.59; C6 1.41 -2.86 3.22; H7 1.01 -2.25 4.06; O8 1.25 -2.05 2.02; C9 0.50 -4.08 3.06; H10 1.09 -4.93 2.61; H11 -0.28 -3.80 2.33; N12 -0.19 -4.50 4.27; C13 0.71 -5.04 5.29; H14 1.41 -4.26 5.64; H15 0.13 -5.38 6.15; H16 1.32 -5.90 4.91; C17 -1.22 -5.48 3.94; H18 -1.77 -5.76 4.85; H19 -1.92 -5.05 3.21; H20 -0.79 -6.41 3.49; C21 -3.02 -1.92 3.76; H22 -2.27 -2.65 4.08; H23 -3.59 -1.58 4.64; H24 -3.72 -2.42 3.07; C25 -2.35 -0.75 3.05; H26 -3.13 -0.02 2.74; O27 -1.65 -1.20 1.90; C28 -1.33 -0.08 3.97; H29 -1.83 0.35 4.86; H30 -0.63 -0.86 4.32; N31 -0.54 0.96 3.27; C32 0.67 1.31 4.04; H33 0.40 1.74 5.02; H34 1.28 0.41 4.20; H35 1.26 2.04 3.47; C36 -1.35 2.18 3.07; H37 -1.68 2.59 4.05; H38 -2.24 1.94 2.47; H39 -0.76 2.93 2.54; H40 1.76 -0.91 1.72; Cu(s) -0.01 -0.57 -1.12; Al(s) -2.24 -1.32 0.19; Cu(s) 2.11 0.17 0.15; Al(s) 1.35 -2.31 0.15; Al(s) 0.18 1.75 -0.16"}}, "notes": ["Whatever has over nine atoms other than H is in a wider cell than the rest. Each energy is taken against its own cell's clean slab."], "run_times": ["a search for a fragment's poses with the learned potential PET-MAD (177 atoms): 2,528 s on 16 vCPUs (AMD EPYC).", "a search for a step's saddles with the learned potential PET-MAD (178 atoms): 4,374 s on 16 vCPUs (Intel Xeon).", "rev-vdW-DF2 search for a saddle and its ends in our DFT code, with the learned potential PET-MAD choosing the steps, 2 runs (178 atoms): 1,468 to 8,769 s each on 16 vCPUs (Intel Xeon).", "rev-vdW-DF2 relaxation of a slab in our DFT code (138 atoms): 83 s on 16 vCPUs (AMD EPYC).", "rev-vdW-DF2 single point on a slab in our DFT code, with a search for lower electronic states, 3 runs (138 to 178 atoms): 58 to 975 s each on 16 vCPUs (AMD EPYC, Intel Xeon).", "r²SCAN+rVV10 single point on a slab in our DFT code, with a search for lower electronic states, 2 runs (138 to 178 atoms): 311 to 573 s each on 16 vCPUs (AMD EPYC, Intel Xeon).", "optB88-vdW single point on a slab in our DFT code, with a search for lower electronic states, 2 runs (138 to 178 atoms): 165 to 238 s each on 16 vCPUs (Intel Xeon).", "RPBE single point on a slab in our DFT code, with a search for lower electronic states, 2 runs (138 to 178 atoms): 166 to 338 s each on 16 vCPUs (Intel Xeon).", "searches for saddles and their ends with a learned potential, and not DFT (178 atoms): 27 s on one shared H100.", "rev-vdW-DF2 force constants of an adsorbate by finite differences in our DFT code, 7 runs (178 atoms): 1,189 to 3,458 s each on 16 vCPUs (AMD EPYC, Intel Xeon)."]}